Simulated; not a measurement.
{"material": "amorphous SiO₂/largely crystalline HfO₂ with an oxide layer of 75% Th and 25% B", "family": "dipole layers between amorphous silica and largely crystalline hafnia", "design": {"dopant": "B", "codopant": "Th", "share": 75}, "added_cations_1e14_per_cm2": {"B": 1.81, "Th": 5.44}, "method": "Learned potentials made this structure. NEP89 quenched the two films, and PET-MAD relaxed them, and then, with every mass set to 25 u, melted the middle of the stack at 5000 K, held it at 3200 K for 4.5 ps, cooled it to 1400 K in 9 ps and then to 100 K, and relaxed it. r²SCAN at 500 eV (PAW, Γ point, dipole correction) then relaxed it for up to 12 steps, towards 0.12 eV/Å. Atoms tagged 0 stayed where the potentials put them, and those tagged 2 moved as one body. The undoped stacks' and crystalline oxides' values were calculated beforehand in the DFT code, with the same PAW files. A threshold shift is the vacuum step of a blank, which is the same stack with a layer of HfO₂, less this stack's.", "check_against_measurements": "This method missed its check: for six elements, differences between mean shifts were 0.32 V off, where 0.25 was allowed and predicting no change gives 0.44. That supports a large change's direction, and not its size. The other quantities are unchecked. No measured shift was compared for B. No measured shift was compared for Th.", "limits": "There is no silicon channel, gate metal or fixed charge, and the layer was put at the interface by hand. The potentials have no explicit long-range electrostatics. PET-MAD's energies favour large dipoles more than r²SCAN's do, so it probably exaggerates differences between layers. The slab's free faces can set its gap. The melt's height is fixed by an assumed volume for each oxide, which the added thickness mostly repeats.", "note": "This is one small glass. Its step scatters from glass to glass by 0.6 to 1.2 V, depending on the layer, so only the mean of many is a prediction. A state's shares are as the DFT code divides it among the atoms, and another division would give other shares.", "zero_of_the_shifts": "The blank only adds HfO₂ to HfO₂, which should shift nothing, yet its vacuum step lies 0.26 ± 0.05 V from that of the stack with no layer, for an unknown cause. So the zero of these shifts is unsure by about that much, and those from the blank were mostly more negative than the measured ones.", "threshold_shift_of_all_cells_V": {"mean": -0.376, "standard_error": 0.064, "cells": 128, "mean_from_the_stack_with_no_layer": -0.111}, "r2SCAN": {"vacuum_step_hafnia_less_silica_eV": -1.95, "slab_gap_eV": 4.122, "highest_filled_state_shares": {"Si": 0.02, "O": 0.94, "Hf": 0.0, "Th": 0.04, "B": 0.0}, "lowest_empty_state_shares": {"Si": 0.0, "O": 0.4, "Hf": 0.6, "Th": 0.0, "B": 0.0}, "threshold_shift_V": -0.072, "largest_force_left_eV_per_angstrom": 0.082, "dopants": {"B": {"effective_coordination_number": 2.95, "oxygen_bond_angstrom": 1.371, "share_of_its_oxygens_on_Si": 0.33, "share_of_its_oxygens_on_Hf": 0.33}, "Th": {"effective_coordination_number": 5.43, "oxygen_bond_angstrom": 2.321, "share_of_its_oxygens_on_Si": 0.59, "share_of_its_oxygens_on_Hf": 0.37}}, "Si_O_Si_bridges": 39, "oxygens_on_one_Si": 18, "O_O_bonds": 0}, "structure_from_the_learned_potentials": {"cell_angstrom": [10.5, 10.5, 30.0], "elements": "Si O Si O Si O Si Si O O O Si O Si O O O Si O O O O Si O Si O O O O Si O O O O O O Si Si Si Si Si O O O O O Si O O O O O O O O O Si O O O Si Si O O O Si O Si O O Si Si O O Hf Hf O O Hf O Hf O O O O Hf Hf O Hf O Hf O O Hf O O O O O Hf O Hf O O O O Hf O O O O Hf O O Hf O O Hf Hf O O Hf O Hf Hf O Hf O O O Hf O O O Hf O O O O O O Hf Hf O Th O Th O O O Th O Th B O O O O O Th B O O O Th O O", "tags": "01010000111111011111110110011001001011101000011110000010000101001101001012122112212112211222111221112121111122121111221112221212122122122212122211111111111111111111111", "positions_angstrom": [[3.743, 9.258, 7.54], [6.163, 1.522, 11.147], [0.996, 9.025, 6.698], [3.58, 1.463, 10.922], [5.669, 6.847, 7.706], [3.729, 0.395, 7.753], [1.188, 6.043, 6.379], [9.689, 3.949, 6.147], [8.095, 7.549, 11.205], [3.674, 3.976, 14.291], [6.661, 6.378, 19.218], [8.738, 1.392, 9.574], [1.196, 7.749, 10.716], [10.477, 3.351, 11.102], [6.398, 7.084, 9.131], [8.968, 5.924, 14.034], [1.066, 2.178, 11.353], [5.896, 4.679, 11.847], [0.424, 4.582, 10.112], [8.559, 0.329, 10.767], [1.399, 2.387, 17.284], [1.676, 10.288, 10.401], [3.985, 4.706, 6.5], [9.372, 8.823, 13.033], [2.147, 0.935, 11.423], [5.349, 4.508, 5.574], [6.988, 3.467, 7.408], [9.124, 2.76, 10.391], [3.433, 1.164, 15.18], [10.188, 5.199, 8.813], [9.614, 4.097, 7.775], [1.009, 10.337, 15.106], [8.946, 6.193, 9.097], [3.477, 3.138, 6.738], [10.153, 4.223, 12.426], [4.702, 2.614, 8.82], [10.485, 2.598, 16.452], [8.028, 6.918, 14.903], [4.872, 2.284, 10.442], [4.295, 1.884, 7.436], [7.384, 0.706, 11.862], [2.595, 9.152, 6.39], [4.532, 5.652, 7.75], [8.241, 4.316, 5.442], [0.747, 9.041, 8.309], [6.765, 3.838, 12.876], [3.706, 5.465, 13.642], [4.964, 8.339, 17.183], [3.882, 6.454, 14.907], [8.18, 1.117, 6.404], [0.695, 7.567, 6.032], [9.844, 1.242, 8.413], [0.072, 10.287, 6.21], [0.232, 5.026, 5.561], [2.299, 0.31, 12.912], [2.716, 5.594, 5.975], [6.854, 4.629, 6.256], [5.634, 1.477, 6.623], [7.288, 1.22, 8.814], [8.163, 1.38, 13.137], [9.772, 1.103, 6.762], [7.857, 8.462, 12.543], [5.046, 8.304, 7.203], [3.22, 8.6, 8.933], [7.004, 5.262, 10.801], [7.617, 6.522, 10.024], [6.85, 6.189, 6.766], [1.71, 8.848, 9.633], [0.929, 5.877, 7.99], [10.278, 2.436, 5.963], [2.492, 10.496, 14.513], [7.044, 1.832, 7.318], [9.094, 7.935, 15.675], [3.041, 3.083, 22.545], [5.487, 1.339, 19.212], [1.793, 6.575, 24.132], [5.896, 4.83, 24.556], [6.614, 10.093, 18.747], [2.76, 10.133, 20.396], [0.646, 4.826, 24.558], [1.793, 3.078, 24.132], [4.22, 1.404, 20.895], [8.291, 3.077, 22.546], [4.191, 10.147, 19.032], [9.983, 3.176, 19.126], [9.704, 8.326, 23.028], [7.043, 3.078, 24.132], [5.309, 4.867, 16.977], [2.865, 3.12, 20.491], [0.648, 8.326, 24.552], [4.455, 8.33, 23.027], [5.57, 10.079, 22.742], [4.234, 4.875, 20.867], [5.331, 4.888, 19.026], [4.106, 6.635, 18.87], [0.648, 1.328, 24.555], [8.29, 6.581, 22.545], [9.538, 1.23, 20.789], [2.299, 5.825, 12.882], [5.459, 8.342, 19.208], [3.089, 4.831, 24.504], [8.278, 6.667, 20.397], [0.319, 6.574, 22.742], [4.024, 3.155, 18.848], [9.419, 9.947, 18.891], [1.604, 6.8, 18.712], [8.051, 10.068, 20.361], [9.508, 8.287, 20.843], [0.321, 3.078, 22.741], [3.039, 10.077, 22.544], [6.982, 8.37, 20.615], [9.706, 4.826, 23.029], [7.334, 10.366, 15.47], [7.041, 1.324, 20.546], [0.142, 1.129, 18.908], [1.671, 8.351, 20.659], [8.34, 1.331, 24.503], [1.792, 10.076, 24.129], [0.269, 8.336, 19.101], [1.715, 1.506, 20.278], [7.034, 6.24, 15.984], [9.706, 1.328, 23.028], [5.897, 1.328, 24.557], [7.041, 6.579, 24.131], [8.393, 2.994, 20.399], [3.09, 8.328, 24.502], [2.784, 6.612, 20.396], [3.089, 1.33, 24.497], [4.192, 8.296, 20.858], [8.337, 4.829, 24.5], [4.455, 4.829, 23.028], [9.004, 4.85, 20.959], [8.34, 8.328, 24.504], [8.289, 10.08, 22.546], [0.507, 4.948, 18.318], [5.569, 3.078, 22.743], [3.04, 6.578, 22.545], [5.898, 8.331, 24.554], [7.022, 3.875, 15.697], [0.317, 10.077, 22.742], [6.871, 9.732, 12.32], [4.457, 1.328, 23.026], [7.043, 10.078, 24.133], [5.569, 6.58, 22.74], [9.367, 0.003, 14.843], [9.628, 1.345, 17.08], [0.397, 6.675, 12.544], [10.032, 4.147, 16.63], [6.722, 3.472, 19.345], [4.852, 3.768, 11.032], [8.53, 3.625, 14.06], [4.958, 5.744, 12.621], [5.294, 10.202, 16.053], [10.489, 7.736, 15.813], [10.277, 2.271, 14.861], [1.68, 4.7, 20.083], [1.452, 10.024, 18.789], [7.131, 7.725, 13.816], [3.35, 9.191, 15.005], [3.527, 3.171, 16.341], [6.472, 4.981, 16.195], [2.159, 5.013, 17.016], [9.626, 6.467, 18.857], [5.226, 1.61, 17.201], [2.87, 7.267, 16.568], [0.541, 8.188, 16.96], [0.803, 7.23, 14.845]]}, "structure_after_r2SCAN": {"cell_angstrom": [10.5, 10.5, 30.0], "elements": "Si O Si O Si O Si Si O O O Si O Si O O O Si O O O O Si O Si O O O O Si O O O O O O Si Si Si Si Si O O O O O Si O O O O O O O O O Si O O O Si Si O O O Si O Si O O Si Si O O Hf Hf O O Hf O Hf O O O O Hf Hf O Hf O Hf O O Hf O O O O O Hf O Hf O O O O Hf O O O O Hf O O Hf O O Hf Hf O O Hf O Hf Hf O Hf O O O Hf O O O Hf O O O O O O Hf Hf O Th O Th O O O Th O Th B O O O O O Th B O O O Th O O", "tags": "01010000111111011111110110011001001011101000011110000010000101001101001012122112212112211222111221112121111122121111221112221212122122122212122211111111111111111111111", "positions_angstrom": [[3.743, 9.258, 7.54], [6.119, 1.539, 11.114], [0.996, 9.025, 6.698], [3.536, 1.485, 10.905], [5.669, 6.847, 7.706], [3.729, 0.395, 7.753], [1.188, 6.043, 6.379], [9.689, 3.949, 6.147], [8.087, 7.529, 11.184], [3.62, 3.965, 14.149], [6.536, 6.452, 19.126], [8.732, 1.394, 9.566], [1.169, 7.744, 10.674], [10.45, 3.349, 11.086], [6.398, 7.084, 9.131], [8.872, 5.922, 13.957], [1.019, 2.166, 11.342], [5.828, 4.698, 11.802], [0.427, 4.565, 10.098], [8.543, 0.332, 10.757], [1.282, 2.397, 17.177], [1.656, 10.29, 10.374], [3.985, 4.706, 6.5], [9.288, 8.874, 12.992], [2.111, 0.938, 11.391], [5.349, 4.508, 5.574], [6.988, 3.467, 7.408], [9.094, 2.77, 10.375], [3.277, 1.196, 15.165], [10.188, 5.199, 8.813], [9.614, 4.097, 7.775], [0.898, 10.315, 15.03], [8.946, 6.193, 9.097], [3.477, 3.138, 6.738], [10.094, 4.221, 12.395], [4.702, 2.614, 8.82], [10.384, 2.665, 16.339], [7.952, 6.929, 14.824], [4.826, 2.303, 10.433], [4.295, 1.884, 7.436], [7.324, 0.699, 11.809], [2.595, 9.152, 6.39], [4.532, 5.652, 7.75], [8.241, 4.316, 5.442], [0.747, 9.041, 8.309], [6.615, 3.833, 12.875], [3.631, 5.463, 13.52], [4.888, 8.35, 17.078], [3.771, 6.428, 14.807], [8.18, 1.117, 6.404], [0.695, 7.567, 6.032], [9.844, 1.242, 8.413], [0.072, 10.287, 6.21], [0.232, 5.026, 5.561], [2.262, 0.304, 12.872], [2.716, 5.594, 5.975], [6.854, 4.629, 6.256], [5.634, 1.477, 6.623], [7.288, 1.22, 8.814], [8.056, 1.374, 13.101], [9.772, 1.103, 6.762], [7.796, 8.478, 12.485], [5.046, 8.304, 7.203], [3.22, 8.6, 8.933], [6.996, 5.234, 10.788], [7.607, 6.498, 10.013], [6.85, 6.189, 6.766], [1.709, 8.848, 9.623], [0.929, 5.877, 7.99], [10.278, 2.436, 5.963], [2.384, 10.509, 14.472], [7.044, 1.832, 7.318], [9.024, 7.93, 15.599], [2.926, 3.172, 22.396], [5.395, 1.444, 19.075], [1.677, 6.664, 23.982], [5.78, 4.919, 24.406], [6.502, 10.17, 18.629], [2.673, 10.214, 20.23], [0.531, 4.915, 24.408], [1.678, 3.167, 23.982], [4.118, 1.478, 20.754], [8.175, 3.166, 22.396], [4.078, 10.246, 18.838], [9.903, 3.269, 19.016], [9.589, 8.415, 22.878], [6.927, 3.167, 23.982], [5.226, 4.919, 16.88], [2.748, 3.193, 20.348], [0.533, 8.415, 24.402], [4.34, 8.419, 22.878], [5.454, 10.168, 22.592], [4.125, 4.942, 20.744], [5.222, 4.957, 18.913], [3.988, 6.691, 18.76], [0.533, 1.417, 24.405], [8.174, 6.67, 22.395], [9.433, 1.311, 20.644], [2.234, 5.791, 12.752], [5.367, 8.405, 19.085], [2.974, 4.92, 24.354], [8.178, 6.753, 20.249], [0.203, 6.663, 22.592], [3.917, 3.227, 18.725], [9.316, 10.02, 18.728], [1.485, 6.857, 18.606], [7.95, 10.155, 20.202], [9.407, 8.375, 20.699], [0.205, 3.167, 22.592], [2.924, 10.166, 22.394], [6.892, 8.457, 20.484], [9.59, 4.915, 22.879], [7.217, 10.286, 15.398], [6.947, 1.414, 20.406], [0.046, 1.206, 18.761], [1.574, 8.44, 20.516], [8.224, 1.42, 24.354], [1.676, 10.165, 23.979], [0.172, 8.42, 18.96], [1.614, 1.578, 20.141], [6.96, 6.26, 15.906], [9.59, 1.418, 22.878], [5.782, 1.417, 24.407], [6.926, 6.668, 23.981], [8.298, 3.085, 20.255], [2.975, 8.417, 24.352], [2.666, 6.68, 20.262], [2.974, 1.419, 24.347], [4.09, 8.4, 20.714], [8.221, 4.918, 24.35], [4.34, 4.918, 22.879], [8.912, 4.94, 20.819], [8.225, 8.418, 24.354], [8.174, 10.169, 22.397], [0.389, 5.029, 18.205], [5.454, 3.168, 22.594], [2.925, 6.668, 22.395], [5.783, 8.42, 24.405], [6.996, 3.886, 15.69], [0.201, 10.166, 22.592], [6.787, 9.714, 12.2], [4.342, 1.417, 22.876], [6.928, 10.167, 23.983], [5.454, 6.669, 22.591], [9.244, 0.021, 14.801], [9.462, 1.467, 16.984], [0.331, 6.665, 12.474], [9.964, 4.223, 16.518], [6.622, 3.56, 19.226], [4.778, 3.798, 10.988], [8.432, 3.64, 13.97], [4.9, 5.801, 12.532], [5.187, 10.253, 16.005], [10.421, 7.752, 15.704], [10.218, 2.308, 14.761], [1.572, 4.775, 19.978], [1.352, 10.105, 18.642], [7.055, 7.73, 13.738], [3.271, 9.22, 14.952], [3.448, 3.234, 16.22], [6.419, 4.998, 16.131], [2.075, 5.041, 16.937], [9.503, 6.561, 18.711], [5.168, 1.724, 17.075], [2.814, 7.272, 16.474], [0.484, 8.219, 16.841], [0.724, 7.227, 14.742]]}, "run_times": ["melt and quench of 2 cells with the learned potential PET-MAD, 64 runs (167 atoms): 2,367 to 5,486 s each on 4 vCPUs (AMD EPYC, Intel Xeon).", "r²SCAN relaxation, 128 runs (167 atoms): 151 to 1,305 s each on 16 vCPUs (AMD EPYC, Intel Xeon).", "HSE06 single point, 4 runs (167 atoms): 779 to 1,494 s each on 16 vCPUs (AMD EPYC, Intel Xeon)."]}